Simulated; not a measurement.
{"formula": "BaTa2Se6", "space_group": "P-31m", "property": "effective masses", "method": {"name": "r²SCAN+rVV10 without spin–orbit coupling or phonons, as the bare bands' conductivity masses, averaged over each edge's carriers at 300 K", "program": "The DFT code and BoltzTraP2 26.3.1", "known_error": "In our tests against HSE06 with spin–orbit coupling, r²SCAN's mean masses were 8% off for the electrons of 12 semiconductors and 13% off for the holes of nine, which were mostly too light."}, "notes": ["A carrier's mass is the harmonic mean over directions.", "The distance to the next band is the least at one k-point, among the states within 0.1 eV of the edge.", "Spin–orbit coupling on its heavy atoms can change the masses markedly.", "Coordinates of k are in the reciprocal axes of the conventional cell.", "The remaining notes are on the crystal's structure and ground state.", "The gap in r²SCAN+rVV10 is typically 20 to 30% too narrow, by our tests."], "caution": "Some of these results are doubtful; see the notes after them.", "structure": {"cell": {"a": 6.725, "c": 6.77}, "sites": [["Ba", "1a", 0, 0, 0], ["Ta", "2d", "1/3", "2/3", 0.5], ["Se", "6k", 0.4034, 0, 0.272]], "relaxed_in": "r²SCAN+rVV10", "starting_structure": "a calculated one from the Alexandria database"}, "values": {"electron_mass_mₑ": 1.7, "electron_masses_by_direction_mₑ": {"in the ab plane": 1.4, "along c": 3.6}, "electron_density_of_states_mass_mₑ": 5.9, "effective_density_of_conduction_states_at_300_K_per_cm3": 3.6e+20, "conduction_bottom_at": "near k = (0.33, 0, 0)", "distance_to_the_next_conduction_band_eV": 0.11, "hole_mass_mₑ": 0.67, "hole_masses_by_direction_mₑ": {"in the ab plane": 1.2, "along c": 0.36}, "hole_density_of_states_mass_mₑ": 2.2, "effective_density_of_valence_states_at_300_K_per_cm3": 8.4e+19, "valence_top_at": "near k = (0.26, 0, 0)", "distance_to_the_next_valence_band_eV": 0.0}, "ground_state": {"method": "r²SCAN+rVV10", "program": "dft", "energy_above_hull_meV_per_atom": 93, "magnetic_order": "none"}, "notes_on_the_results": {"notes": ["With spin–orbit coupling the valence top is at Γ, so the holes' masses may differ from these."]}, "run_times": {"this_property": ["r²SCAN+rVV10 single point with band energies (9 atoms, 4×4×4 k-mesh, bands at 34 k-points): 14 s on 4 vCPUs (AMD EPYC).", "r²SCAN+rVV10 single point with band energies, 5 runs (9 atoms, 4×4×4 k-mesh): from 8 s (bands at 195 k-points) to 15 s (bands at 320 k-points) on 16 vCPUs (AMD EPYC), summing to 60 s.", "BoltzTraP2, band interpolation and Boltzmann transport (9 atoms, 8 bands, 698 irreducible k-points): 34 s on 4 vCPUs (AMD EPYC).", "Together these used 19 vCPU-minutes."]}}